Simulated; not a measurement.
{"formula": "In3AsS2", "space_group": "Immm", "property": "band gap", "method": {"name": "HSE06, without phonons or spin–orbit coupling, but for the values that name the coupling", "program": "dft", "known_error": "In our tests HSE06 closed several narrow gaps, of up to 0.3 eV, and an optical one of 0.75 eV. A zero can also be false where the real crystal has a lower symmetry."}, "notes": ["The calculation keeps the crystal's symmetry, so it could miss a gap that needs orbitals or charges to order, or atoms to pair."], "structure": {"cell": {"a": 3.971, "b": 5.615, "c": 12.091}, "sites": [["In", "2a", 0, 0, 0], ["In", "4i", 0, 0, 0.3354], ["As", "2d", 0.5, 0, 0.5], ["S", "4j", 0.5, 0, 0.1785]], "relaxed_in": "r²SCAN", "starting_structure": "a calculated one from the Alexandria database"}, "values": {"band_gap_eV": 0.0, "band_gap_with_spin_orbit_eV": 0.0}, "ground_state": {"method": "r²SCAN", "program": "dft", "energy_above_hull_meV_per_atom": 109, "band_gap_eV": 0.0, "magnetic_order": "none"}, "notes_on_the_results": {"notes": ["When HSE06 is made self-consistent with spin–orbit coupling, there is still no gap."]}, "run_times": {"this_property": ["HSE06 single point with band energies (6 atoms, 135 k-points, bands at 7 k-points): 1.7 min on 16 vCPUs (AMD EPYC).", "r²SCAN+SOC single point with band energies (6 atoms, 192 k-points, with a search for the band edges over many further k-points): 15 s on 16 vCPUs (AMD EPYC).", "HSE06+SOC single point with band energies (6 atoms, 135 k-points, bands at 4 k-points): 6.1 min on 16 vCPUs (AMD EPYC).", "Together these used 2.2 vCPU-hours."]}}